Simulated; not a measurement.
{"formula": "Cu3Ga3SiSe8", "space_group": "P-4", "property": "large polarons", "method": {"name": "r²SCAN, by Fröhlich's model and Feynman's solution of it, from the band masses, the Born charges and the vibrations at Γ", "program": "dft", "known_error": "In our tests on six simple semiconductors and halides, the electrons' coupling lay within 20% of the value that follows from measurements in five (listed by Devreese, arXiv:cond-mat/0004497) and was half of it in CuCl (whose measured phonon we took from memory), and holes, edges of d or f bands and compounds of Pb, Bi or Po weren't tested."}, "notes": ["Spin–orbit coupling is left out. Where an edge is made of the levels of Se, other than s levels, it can change that carrier's mass severalfold, and the other values change with the mass.", "Masses are in electron masses, at the polar phonons' energy from each band edge, and α is the Fröhlich coupling. The model leaves out short-range forces, which can trap a carrier whatever its α.", "The remaining notes are on the crystal's structure and ground state.", "r²SCAN puts Cu's and Ag's filled d levels too high, so such a compound's gap is typically 0.6 to 1.1 eV too narrow, and can close."], "caution": "Some of these results are doubtful; see the notes after them.", "values": {"electron_frohlich_coupling": 0.216, "electron_polaron_binding_meV": 6.6, "electron_polaron_mass_m_e": 0.16, "hole_frohlich_coupling": 0.562, "hole_polaron_binding_meV": 17, "hole_polaron_mass_m_e": 1.0, "mean_longitudinal_polar_phonon_meV": 31}, "structure": {"cell": {"a": 5.612, "c": 10.688}, "sites": [["Cu", "1a", 0, 0, 0], ["Cu", "2g", 0, 0.5, 0.2611], ["Ga", "1c", 0.5, 0.5, 0], ["Ga", "2g", 0, 0.5, 0.7418], ["Si", "1b", 0, 0, 0.5], ["Se", "4h", 0.2479, 0.2488, 0.3895], ["Se", "4h", 0.247, 0.7483, 0.1297]], "relaxed_in": "r²SCAN", "starting_structure": "a calculated one from the Materials Project"}, "ground_state": {"method": "r²SCAN", "program": "dft", "energy_above_hull_meV_per_atom": 6, "magnetic_order": "none"}, "notes_on_the_results": {"notes": ["ε∞ is 8.30 and ε₀ is 10.6, and 1/ε∞ − 1/ε₀, as a mean over directions, is 0.0262. The longitudinal polar modes that screen most lie between 22 and 52 meV.", "Electrons, at Γ: the conductivity mass is 0.15, and α uses ⟨√m⟩² = 0.15. Summed over the polar modes, α is 0.22, and with a mean phonon of 31 meV the length √(ħ/2mω) is 29.2 Å. The polaron is bound by 6.6 meV, and its mass is 0.16.", "Holes, at Γ: the conductivity mass is 0.94, and α uses ⟨√m⟩² = 0.99, over 3 bands. Summed over the polar modes, α is 0.56, and with a mean phonon of 31 meV the length √(ħ/2mω) is 11.2 Å. The polaron is bound by 17.3 meV, and its mass is 1.0. With the band's anisotropy, the coupling adds to the polaron's mass, to first order, as α = 0.63 would in a round band. By direction and band, the masses run from about 0.15 to 4.1 or more, so one mass stands for them only roughly.", "Each band within 0.12 eV of an edge is calculated out to 0.4 Å⁻¹ from it, and interpolated smoothly between the calculated directions. The conductivity mass is from the carriers' mean squared speed in those bands, by Boltzmann's weights. Their kT is set to two fifths of the phonons' energy, so that a parabolic band's current would be carried at that energy.", "For the coupling and the range of masses, a band is taken as a parabola in each direction, which understates α and the polaron's mass where it flattens further out. Where it doesn't reach the phonons' energy, the parabola is fitted where it comes nearest to that, and is rough. In the coupling, a split-off band counts by its Boltzmann factor at 300 K, or is left out if it's over 0.04 eV away and flat in some direction. A polaron's mass is the conductivity mass times the factor that Feynman's whole solution gives for the ellipsoid that best fits its band.", "With so narrow a calculated gap, ε∞ and a light band's mass can be far off, and the polarons' values with them."]}, "run_times": {"this_property": ["r²SCAN DFPT Γ-point phonons, permittivity and Born charges with their ground state (15 atoms, 64 k-points, 216-point k-mesh for the density and further k-points of its own for the field's response): 3.0 min on 16 vCPUs (Intel Xeon).", "r²SCAN single point with band energies (15 atoms, 36 k-points, bands at 49 k-points): 28 s on 16 vCPUs (Intel Xeon).", "r²SCAN single point with band energies (15 atoms, 36 k-points, bands at 169 k-points): 4.0 min on 4 vCPUs (Intel Xeon).", "Together these used 72 vCPU-minutes."]}}